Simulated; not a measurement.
{"series": "Single H atoms in oxygen vacancies in amorphous In–Ga–Zn oxides with In:Ga = 2:1", "what_changes": "Zn's share of the cations, and the rate of cooling where the members' names differ in it", "about": "These values are gathered from the members' own records, and the series may have further members that aren't given here. A pair of members is compared in the methods that have both. The methods disagree on it if two put it in opposite orders, each by more than any stated margin, and it's otherwise too close to tell if one is within that margin. Signs are counted likewise. A percentage is null where the mean size is within the margin. Agreement between methods doesn't show that they're right.", "quantities": [{"quantity": "the share of sites that aren't at charge +1 with the Fermi level at the conduction edge, before any hop, in %", "methods_and_checks": ["Plane-wave PAW DFT, in periodic amorphous cells of about 72 metal atoms that a learned potential quenched and r²SCAN relaxed. r²SCAN found the structures, and the hybrids are single points there. DD-PBE0 has 1/ε∞ of exact exchange, and HISS is a double range-separated hybrid. \"HSE06, relaxed\" is no single point, but has each structure converged again in HSE06. At each charge DFT relaxed starting structures about the site, and for a full shell that stayed there a learned potential proposed more. The lowest form at the site was taken, which needn't be the lowest in the cell. Where hops were searched, it then settled, step by step, into any lower minimum that it reaches with its electrons kept, either over less than 0.2 eV or, if that minimum is no hop away, by a way no higher than its lowest hop. Values are for the settled form unless they say otherwise. Only forms with the H on metal were searched, and a hydroxyl beside trapped electrons may lie lower. Further electrons count as the defect's if a metal within 4.2 Å of the H has a good share of them, so their trap may be a new bond beside it. Some starts at −1 moved metals or an O by 1 to 3 Å to make room for one, and how fast such a form arises is unknown. The learned potential followed up only the first round of those starts, and only where that gave a new or lower form. A formation energy has the Fermi level at the conduction edge, counts O from ½O₂ and H from ½H₂ at rest, and has Kumagai and Oba's correction for a charge's images. A level (q/q′) is the Fermi level at which those charges tie. Levels are counted from the same method's conduction edge in the perfect cell, with its atoms at rest, so a negative one is in the gap and a positive one in the band. A site that traps nothing in r²SCAN counts as a donor in the hybrids too, in which no search was made. From each method's conduction edge, 29 levels lay on average 0.57 eV higher in r²SCAN than in the RPA with G₀W₀'s edge, and 0.40 higher in HSE06 (19 and 14% of G₀W₀'s gap). DD-PBE0's and HISS's differed from the RPA's by 2 and 5% of it (root mean squares), though their gaps are 17% wider. In a larger sample r²SCAN's offset from the RPA was about 60% greater in Ga₂O₃ than in In-rich films, and HSE06's 35% (from seven and eight levels), so both probably understate a fall in levels with Ga. Shallow forms may ionise in a larger cell, and are commonest in films with little Ga. We found no measured thermodynamic level or formation energy of this defect in an amorphous film, so those and their trends with composition are unchecked. In crystalline ZnO, r²SCAN makes H on an O site a shallow donor, as is observed. Five of hydrogen's harmonic wavenumbers in crystalline ZnO and In₂O₃ were 5.3% from measured ones in r²SCAN (root mean square, with the stretches' anharmonicity taken out), which just misses our bar of 5%. This defect's two were 8% low and 5% high. HSE06's gap of amorphous InGaZnO₄ is 21% under measured ones, and DD-PBE0's and HISS's are 8 to 9% over."], "members": [{"member": "In:Ga:Zn = 2:1:0, cooled at 10 K/ps", "note": "Of 24 sites.", "r²SCAN": 0.0, "HSE06": 0.0, "DD-PBE0": 0.0, "HISS": 0.0}, {"member": "In:Ga:Zn = 2:1:1, cooled at 10 K/ps", "note": "Of 24 sites.", "r²SCAN": 0.0, "HSE06": 0.0, "DD-PBE0": 8.0, "HISS": 8.0}, {"member": "In:Ga:Zn = 4:2:3, cooled at 10 K/ps", "note": "Of 18 sites.", "r²SCAN": 0.0, "HSE06": 0.0, "DD-PBE0": 0.0, "HISS": 0.0}, {"member": "In:Ga:Zn = 2:1:2, cooled at 10 K/ps", "note": "Of 21 sites.", "r²SCAN": 0.0, "HSE06": 0.0, "DD-PBE0": 0.0, "HISS": 0.0}, {"member": "In:Ga:Zn = 2:1:3, cooled at 10 K/ps", "note": "Of 21 sites.", "r²SCAN": 0.0, "HSE06": 0.0, "DD-PBE0": 5.0, "HISS": 5.0}], "agreement": {"margin": 16.0, "all methods": {"on_each_member's_sign": {"agree": 0, "disagree": 0, "too_close_to_tell": 5}, "on_each_pair's_order": {"agree": 0, "disagree": 0, "too_close_to_tell": 10}}, "HSE06 against r²SCAN": {"on_each_member's_sign": {"agree": 0, "disagree": 0, "too_close_to_tell": 5}, "on_each_pair's_order": {"agree": 0, "disagree": 0, "too_close_to_tell": 10}, "mean_difference": 0.0, "mean_absolute_difference_as_percent_of_the_mean_size": null, "mean_absolute_difference_in_changes_between_members_as_percent_of_their_mean_size": null}, "DD-PBE0 against r²SCAN": {"on_each_member's_sign": {"agree": 0, "disagree": 0, "too_close_to_tell": 5}, "on_each_pair's_order": {"agree": 0, "disagree": 0, "too_close_to_tell": 10}, "mean_difference": 2.6, "mean_absolute_difference_as_percent_of_the_mean_size": null, "mean_absolute_difference_in_changes_between_members_as_percent_of_their_mean_size": null}, "HISS against r²SCAN": {"on_each_member's_sign": {"agree": 0, "disagree": 0, "too_close_to_tell": 5}, "on_each_pair's_order": {"agree": 0, "disagree": 0, "too_close_to_tell": 10}, "mean_difference": 2.6, "mean_absolute_difference_as_percent_of_the_mean_size": null, "mean_absolute_difference_in_changes_between_members_as_percent_of_their_mean_size": null}}}, {"quantity": "the mean over sites of the level (+1/−1) from the conduction edge, in eV", "methods_and_checks": ["Plane-wave PAW DFT, in periodic amorphous cells of about 72 metal atoms that a learned potential quenched and r²SCAN relaxed. r²SCAN found the structures, and the hybrids are single points there. DD-PBE0 has 1/ε∞ of exact exchange, and HISS is a double range-separated hybrid. \"HSE06, relaxed\" is no single point, but has each structure converged again in HSE06. At each charge DFT relaxed starting structures about the site, and for a full shell that stayed there a learned potential proposed more. The lowest form at the site was taken, which needn't be the lowest in the cell. Where hops were searched, it then settled, step by step, into any lower minimum that it reaches with its electrons kept, either over less than 0.2 eV or, if that minimum is no hop away, by a way no higher than its lowest hop. Values are for the settled form unless they say otherwise. Only forms with the H on metal were searched, and a hydroxyl beside trapped electrons may lie lower. Further electrons count as the defect's if a metal within 4.2 Å of the H has a good share of them, so their trap may be a new bond beside it. Some starts at −1 moved metals or an O by 1 to 3 Å to make room for one, and how fast such a form arises is unknown. The learned potential followed up only the first round of those starts, and only where that gave a new or lower form. A formation energy has the Fermi level at the conduction edge, counts O from ½O₂ and H from ½H₂ at rest, and has Kumagai and Oba's correction for a charge's images. A level (q/q′) is the Fermi level at which those charges tie. Levels are counted from the same method's conduction edge in the perfect cell, with its atoms at rest, so a negative one is in the gap and a positive one in the band. A site that has no such form, as one that traps nothing, has no value. Two sites of a cell that give the same values, as where they lead to one form, count once. The methods share their sites, so they can agree on a difference that is only the sites' scatter, and the margin is only about one standard error of a difference. From each method's conduction edge, 29 levels lay on average 0.57 eV higher in r²SCAN than in the RPA with G₀W₀'s edge, and 0.40 higher in HSE06 (19 and 14% of G₀W₀'s gap). DD-PBE0's and HISS's differed from the RPA's by 2 and 5% of it (root mean squares), though their gaps are 17% wider. In a larger sample r²SCAN's offset from the RPA was about 60% greater in Ga₂O₃ than in In-rich films, and HSE06's 35% (from seven and eight levels), so both probably understate a fall in levels with Ga. Shallow forms may ionise in a larger cell, and are commonest in films with little Ga. We found no measured thermodynamic level or formation energy of this defect in an amorphous film, so those and their trends with composition are unchecked. In crystalline ZnO, r²SCAN makes H on an O site a shallow donor, as is observed. Five of hydrogen's harmonic wavenumbers in crystalline ZnO and In₂O₃ were 5.3% from measured ones in r²SCAN (root mean square, with the stretches' anharmonicity taken out), which just misses our bar of 5%. This defect's two were 8% low and 5% high. HSE06's gap of amorphous InGaZnO₄ is 21% under measured ones, and DD-PBE0's and HISS's are 8 to 9% over."], "members": [{"member": "In:Ga:Zn = 2:1:0, cooled at 10 K/ps", "note": "Over 23 of 24 sites, with a standard error of about 0.07. At 1 of the film's sites the form at charge −1 lies over 1 eV above another trap that its search found, and such sites raise the mean. At 13 of those 23 sites it rests on a form that is shallow in r²SCAN, with a filled level over the conduction edge or within 0.3 eV of it, and half or more of such forms ionised in a larger cell.", "r²SCAN": 1.19, "HSE06": 1.02, "DD-PBE0": 0.69, "HISS": 0.72, "HSE06, relaxed": 0.97}, {"member": "In:Ga:Zn = 2:1:1, cooled at 10 K/ps", "note": "Over 22 of 24 sites, with a standard error of about 0.07. At 1 of the film's sites the form at charge −1 lies over 1 eV above another trap that its search found, and such sites raise the mean. At 15 of those 22 sites it rests on a form that is shallow in r²SCAN, with a filled level over the conduction edge or within 0.3 eV of it, and half or more of such forms ionised in a larger cell.", "r²SCAN": 0.94, "HSE06": 0.77, "DD-PBE0": 0.41, "HISS": 0.49, "HSE06, relaxed": 0.72}, {"member": "In:Ga:Zn = 4:2:3, cooled at 10 K/ps", "note": "Over 18 of 18 sites, with a standard error of about 0.06. At 9 of those 18 sites it rests on a form that is shallow in r²SCAN, with a filled level over the conduction edge or within 0.3 eV of it, and half or more of such forms ionised in a larger cell.", "r²SCAN": 0.9, "HSE06": 0.71, "DD-PBE0": 0.35, "HISS": 0.42, "HSE06, relaxed": 0.67}, {"member": "In:Ga:Zn = 2:1:2, cooled at 10 K/ps", "note": "Over 20 of 21 sites, with a standard error of about 0.05. At 1 of the film's sites the form at charge −1 lies over 1 eV above another trap that its search found, and such sites raise the mean. At 12 of those 20 sites it rests on a form that is shallow in r²SCAN, with a filled level over the conduction edge or within 0.3 eV of it, and half or more of such forms ionised in a larger cell.", "r²SCAN": 0.97, "HSE06": 0.79, "DD-PBE0": 0.44, "HISS": 0.51, "HSE06, relaxed": 0.75}, {"member": "In:Ga:Zn = 2:1:3, cooled at 10 K/ps", "note": "Over 17 of 21 sites, with a standard error of about 0.07. At 13 of those 17 sites it rests on a form that is shallow in r²SCAN, with a filled level over the conduction edge or within 0.3 eV of it, and half or more of such forms ionised in a larger cell.", "r²SCAN": 0.98, "HSE06": 0.81, "DD-PBE0": 0.47, "HISS": 0.52, "HSE06, relaxed": 0.77}], "agreement": {"margin": 0.1, "all methods": {"on_each_member's_sign": {"agree": 5, "disagree": 0}, "on_each_pair's_order": {"agree": 4, "disagree": 0, "too_close_to_tell": 6}}, "HSE06 against r²SCAN": {"on_each_member's_sign": {"agree": 5, "disagree": 0}, "on_each_pair's_order": {"agree": 4, "disagree": 0, "too_close_to_tell": 6}, "mean_difference": -0.176, "mean_absolute_difference_as_percent_of_the_mean_size": 17.7, "mean_absolute_difference_in_changes_between_members_as_percent_of_their_mean_size": 8.1}, "DD-PBE0 against r²SCAN": {"on_each_member's_sign": {"agree": 5, "disagree": 0}, "on_each_pair's_order": {"agree": 4, "disagree": 0, "too_close_to_tell": 6}, "mean_difference": -0.524, "mean_absolute_difference_as_percent_of_the_mean_size": 52.6, "mean_absolute_difference_in_changes_between_members_as_percent_of_their_mean_size": 19.4}, "HISS against r²SCAN": {"on_each_member's_sign": {"agree": 5, "disagree": 0}, "on_each_pair's_order": {"agree": 4, "disagree": 0, "too_close_to_tell": 6}, "mean_difference": -0.464, "mean_absolute_difference_as_percent_of_the_mean_size": 46.6, "mean_absolute_difference_in_changes_between_members_as_percent_of_their_mean_size": 11.3}, "HSE06, relaxed against r²SCAN": {"on_each_member's_sign": {"agree": 5, "disagree": 0}, "on_each_pair's_order": {"agree": 4, "disagree": 0, "too_close_to_tell": 6}, "mean_difference": -0.22, "mean_absolute_difference_as_percent_of_the_mean_size": 22.1, "mean_absolute_difference_in_changes_between_members_as_percent_of_their_mean_size": 6.5}}}, {"quantity": "the mean over sites of the level (+1/−1) from the conduction edge once each charge has made the most downhill of its lowest few hops, if any, in eV", "methods_and_checks": ["Plane-wave PAW DFT, in periodic amorphous cells of about 72 metal atoms that a learned potential quenched and r²SCAN relaxed. r²SCAN found the structures, and the hybrids are single points there. DD-PBE0 has 1/ε∞ of exact exchange, and HISS is a double range-separated hybrid. \"HSE06, relaxed\" is no single point, but has each structure converged again in HSE06. At each charge DFT relaxed starting structures about the site, and for a full shell that stayed there a learned potential proposed more. The lowest form at the site was taken, which needn't be the lowest in the cell. Where hops were searched, it then settled, step by step, into any lower minimum that it reaches with its electrons kept, either over less than 0.2 eV or, if that minimum is no hop away, by a way no higher than its lowest hop. Values are for the settled form unless they say otherwise. Only forms with the H on metal were searched, and a hydroxyl beside trapped electrons may lie lower. Further electrons count as the defect's if a metal within 4.2 Å of the H has a good share of them, so their trap may be a new bond beside it. Some starts at −1 moved metals or an O by 1 to 3 Å to make room for one, and how fast such a form arises is unknown. The learned potential followed up only the first round of those starts, and only where that gave a new or lower form. A formation energy has the Fermi level at the conduction edge, counts O from ½O₂ and H from ½H₂ at rest, and has Kumagai and Oba's correction for a charge's images. A level (q/q′) is the Fermi level at which those charges tie. Levels are counted from the same method's conduction edge in the perfect cell, with its atoms at rest, so a negative one is in the gap and a positive one in the band. A site that has no such form, as one that traps nothing, has no value. Two sites of a cell that give the same values, as where they lead to one form, count once. The methods share their sites, so they can agree on a difference that is only the sites' scatter, and the margin is only about one standard error of a difference. From each method's conduction edge, 29 levels lay on average 0.57 eV higher in r²SCAN than in the RPA with G₀W₀'s edge, and 0.40 higher in HSE06 (19 and 14% of G₀W₀'s gap). DD-PBE0's and HISS's differed from the RPA's by 2 and 5% of it (root mean squares), though their gaps are 17% wider. In a larger sample r²SCAN's offset from the RPA was about 60% greater in Ga₂O₃ than in In-rich films, and HSE06's 35% (from seven and eight levels), so both probably understate a fall in levels with Ga. Shallow forms may ionise in a larger cell, and are commonest in films with little Ga. We found no measured thermodynamic level or formation energy of this defect in an amorphous film, so those and their trends with composition are unchecked. In crystalline ZnO, r²SCAN makes H on an O site a shallow donor, as is observed. Five of hydrogen's harmonic wavenumbers in crystalline ZnO and In₂O₃ were 5.3% from measured ones in r²SCAN (root mean square, with the stretches' anharmonicity taken out), which just misses our bar of 5%. This defect's two were 8% low and 5% high. HSE06's gap of amorphous InGaZnO₄ is 21% under measured ones, and DD-PBE0's and HISS's are 8 to 9% over."], "members": [{"member": "In:Ga:Zn = 2:1:0, cooled at 10 K/ps", "note": "Over 23 of 24 sites, with a standard error of about 0.07. At 1 of the film's sites the form at charge −1 lies over 1 eV above another trap that its search found, and such sites raise the mean. At 13 of those 23 sites it rests on a form that is shallow in r²SCAN, with a filled level over the conduction edge or within 0.3 eV of it, and half or more of such forms ionised in a larger cell.", "r²SCAN": 1.28, "HSE06": 1.13, "DD-PBE0": 0.8, "HISS": 0.79, "HSE06, relaxed": 1.08}, {"member": "In:Ga:Zn = 2:1:1, cooled at 10 K/ps", "note": "Over 22 of 24 sites, with a standard error of about 0.06. At 1 of the film's sites the form at charge −1 lies over 1 eV above another trap that its search found, and such sites raise the mean. At 15 of those 22 sites it rests on a form that is shallow in r²SCAN, with a filled level over the conduction edge or within 0.3 eV of it, and half or more of such forms ionised in a larger cell.", "r²SCAN": 1.04, "HSE06": 0.89, "DD-PBE0": 0.53, "HISS": 0.57, "HSE06, relaxed": 0.84}, {"member": "In:Ga:Zn = 4:2:3, cooled at 10 K/ps", "note": "Over 18 of 18 sites, with a standard error of about 0.06. At 9 of those 18 sites it rests on a form that is shallow in r²SCAN, with a filled level over the conduction edge or within 0.3 eV of it, and half or more of such forms ionised in a larger cell.", "r²SCAN": 1.0, "HSE06": 0.83, "DD-PBE0": 0.46, "HISS": 0.5, "HSE06, relaxed": 0.79}, {"member": "In:Ga:Zn = 2:1:2, cooled at 10 K/ps", "note": "Over 19 of 21 sites, with a standard error of about 0.06. At 1 of the film's sites the form at charge −1 lies over 1 eV above another trap that its search found, and such sites raise the mean. At 12 of those 19 sites it rests on a form that is shallow in r²SCAN, with a filled level over the conduction edge or within 0.3 eV of it, and half or more of such forms ionised in a larger cell.", "r²SCAN": 1.09, "HSE06": 0.94, "DD-PBE0": 0.59, "HISS": 0.65, "HSE06, relaxed": 0.9}, {"member": "In:Ga:Zn = 2:1:3, cooled at 10 K/ps", "note": "Over 21 of 21 sites, with a standard error of about 0.07. At 16 of those 21 sites it rests on a form that is shallow in r²SCAN, with a filled level over the conduction edge or within 0.3 eV of it, and half or more of such forms ionised in a larger cell.", "r²SCAN": 1.02, "HSE06": 0.86, "DD-PBE0": 0.53, "HISS": 0.54}], "agreement": {"margin": 0.09, "all methods": {"on_each_member's_sign": {"agree": 5, "disagree": 0}, "on_each_pair's_order": {"agree": 4, "disagree": 0, "too_close_to_tell": 6}}, "HSE06 against r²SCAN": {"on_each_member's_sign": {"agree": 5, "disagree": 0}, "on_each_pair's_order": {"agree": 4, "disagree": 0, "too_close_to_tell": 6}, "mean_difference": -0.156, "mean_absolute_difference_as_percent_of_the_mean_size": 14.4, "mean_absolute_difference_in_changes_between_members_as_percent_of_their_mean_size": 7.9}, "DD-PBE0 against r²SCAN": {"on_each_member's_sign": {"agree": 5, "disagree": 0}, "on_each_pair's_order": {"agree": 4, "disagree": 0, "too_close_to_tell": 6}, "mean_difference": -0.504, "mean_absolute_difference_as_percent_of_the_mean_size": 46.4, "mean_absolute_difference_in_changes_between_members_as_percent_of_their_mean_size": 22.2}, "HISS against r²SCAN": {"on_each_member's_sign": {"agree": 5, "disagree": 0}, "on_each_pair's_order": {"agree": 4, "disagree": 0, "too_close_to_tell": 6}, "mean_difference": -0.476, "mean_absolute_difference_as_percent_of_the_mean_size": 43.8, "mean_absolute_difference_in_changes_between_members_as_percent_of_their_mean_size": 22.2}, "HSE06, relaxed against r²SCAN": {"on_each_member's_sign": {"agree": 4, "disagree": 0}, "on_each_pair's_order": {"agree": 3, "disagree": 0, "too_close_to_tell": 3}, "mean_difference": -0.2, "mean_absolute_difference_as_percent_of_the_mean_size": 18.1, "mean_absolute_difference_in_changes_between_members_as_percent_of_their_mean_size": 6.7}}}, {"quantity": "the mean over sites of the formation energy at charge +1, in eV", "methods_and_checks": ["Plane-wave PAW DFT, in periodic amorphous cells of about 72 metal atoms that a learned potential quenched and r²SCAN relaxed. r²SCAN found the structures, and the hybrids are single points there. DD-PBE0 has 1/ε∞ of exact exchange, and HISS is a double range-separated hybrid. \"HSE06, relaxed\" is no single point, but has each structure converged again in HSE06. At each charge DFT relaxed starting structures about the site, and for a full shell that stayed there a learned potential proposed more. The lowest form at the site was taken, which needn't be the lowest in the cell. Where hops were searched, it then settled, step by step, into any lower minimum that it reaches with its electrons kept, either over less than 0.2 eV or, if that minimum is no hop away, by a way no higher than its lowest hop. Values are for the settled form unless they say otherwise. Only forms with the H on metal were searched, and a hydroxyl beside trapped electrons may lie lower. Further electrons count as the defect's if a metal within 4.2 Å of the H has a good share of them, so their trap may be a new bond beside it. Some starts at −1 moved metals or an O by 1 to 3 Å to make room for one, and how fast such a form arises is unknown. The learned potential followed up only the first round of those starts, and only where that gave a new or lower form. A formation energy has the Fermi level at the conduction edge, counts O from ½O₂ and H from ½H₂ at rest, and has Kumagai and Oba's correction for a charge's images. A level (q/q′) is the Fermi level at which those charges tie. Levels are counted from the same method's conduction edge in the perfect cell, with its atoms at rest, so a negative one is in the gap and a positive one in the band. A site that has no such form, as one that traps nothing, has no value. Two sites of a cell that give the same values, as where they lead to one form, count once. The methods share their sites, so they can agree on a difference that is only the sites' scatter, and the margin is only about one standard error of a difference. From each method's conduction edge, 29 levels lay on average 0.57 eV higher in r²SCAN than in the RPA with G₀W₀'s edge, and 0.40 higher in HSE06 (19 and 14% of G₀W₀'s gap). DD-PBE0's and HISS's differed from the RPA's by 2 and 5% of it (root mean squares), though their gaps are 17% wider. In a larger sample r²SCAN's offset from the RPA was about 60% greater in Ga₂O₃ than in In-rich films, and HSE06's 35% (from seven and eight levels), so both probably understate a fall in levels with Ga. Shallow forms may ionise in a larger cell, and are commonest in films with little Ga. We found no measured thermodynamic level or formation energy of this defect in an amorphous film, so those and their trends with composition are unchecked. In crystalline ZnO, r²SCAN makes H on an O site a shallow donor, as is observed. Five of hydrogen's harmonic wavenumbers in crystalline ZnO and In₂O₃ were 5.3% from measured ones in r²SCAN (root mean square, with the stretches' anharmonicity taken out), which just misses our bar of 5%. This defect's two were 8% low and 5% high. HSE06's gap of amorphous InGaZnO₄ is 21% under measured ones, and DD-PBE0's and HISS's are 8 to 9% over."], "members": [{"member": "In:Ga:Zn = 2:1:0, cooled at 10 K/ps", "note": "Over 23 of 24 sites, with a standard error of about 0.08.", "r²SCAN": 2.9, "HSE06": 2.86, "DD-PBE0": 3.21, "HISS": 3.48, "HSE06, relaxed": 2.92}, {"member": "In:Ga:Zn = 2:1:1, cooled at 10 K/ps", "note": "Over 24 of 24 sites, with a standard error of about 0.08.", "r²SCAN": 3.04, "HSE06": 3.07, "DD-PBE0": 3.46, "HISS": 3.72, "HSE06, relaxed": 3.11}, {"member": "In:Ga:Zn = 4:2:3, cooled at 10 K/ps", "note": "Over 18 of 18 sites, with a standard error of about 0.07.", "r²SCAN": 3.0, "HSE06": 3.02, "DD-PBE0": 3.4, "HISS": 3.61, "HSE06, relaxed": 3.06}, {"member": "In:Ga:Zn = 2:1:2, cooled at 10 K/ps", "note": "Over 21 of 21 sites, with a standard error of about 0.08.", "r²SCAN": 2.88, "HSE06": 2.91, "DD-PBE0": 3.29, "HISS": 3.51, "HSE06, relaxed": 2.94}, {"member": "In:Ga:Zn = 2:1:3, cooled at 10 K/ps", "note": "Over 21 of 21 sites, with a standard error of about 0.09.", "r²SCAN": 2.88, "HSE06": 2.87, "DD-PBE0": 3.23, "HISS": 3.46, "HSE06, relaxed": 2.9}], "agreement": {"margin": 0.12, "all methods": {"on_each_member's_sign": {"agree": 5, "disagree": 0}, "on_each_pair's_order": {"agree": 3, "disagree": 0, "too_close_to_tell": 7}}, "HSE06 against r²SCAN": {"on_each_member's_sign": {"agree": 5, "disagree": 0}, "on_each_pair's_order": {"agree": 3, "disagree": 0, "too_close_to_tell": 7}, "mean_difference": 0.006, "mean_absolute_difference_as_percent_of_the_mean_size": 0.9, "mean_absolute_difference_in_changes_between_members_as_percent_of_their_mean_size": null}, "DD-PBE0 against r²SCAN": {"on_each_member's_sign": {"agree": 5, "disagree": 0}, "on_each_pair's_order": {"agree": 3, "disagree": 0, "too_close_to_tell": 7}, "mean_difference": 0.378, "mean_absolute_difference_as_percent_of_the_mean_size": 12.9, "mean_absolute_difference_in_changes_between_members_as_percent_of_their_mean_size": null}, "HISS against r²SCAN": {"on_each_member's_sign": {"agree": 5, "disagree": 0}, "on_each_pair's_order": {"agree": 3, "disagree": 0, "too_close_to_tell": 7}, "mean_difference": 0.616, "mean_absolute_difference_as_percent_of_the_mean_size": 21.0, "mean_absolute_difference_in_changes_between_members_as_percent_of_their_mean_size": null}, "HSE06, relaxed against r²SCAN": {"on_each_member's_sign": {"agree": 5, "disagree": 0}, "on_each_pair's_order": {"agree": 3, "disagree": 0, "too_close_to_tell": 7}, "mean_difference": 0.046, "mean_absolute_difference_as_percent_of_the_mean_size": 1.6, "mean_absolute_difference_in_changes_between_members_as_percent_of_their_mean_size": null}}}, {"quantity": "the mean over sites of the formation energy at charge −1, in eV", "methods_and_checks": ["Plane-wave PAW DFT, in periodic amorphous cells of about 72 metal atoms that a learned potential quenched and r²SCAN relaxed. r²SCAN found the structures, and the hybrids are single points there. DD-PBE0 has 1/ε∞ of exact exchange, and HISS is a double range-separated hybrid. \"HSE06, relaxed\" is no single point, but has each structure converged again in HSE06. At each charge DFT relaxed starting structures about the site, and for a full shell that stayed there a learned potential proposed more. The lowest form at the site was taken, which needn't be the lowest in the cell. Where hops were searched, it then settled, step by step, into any lower minimum that it reaches with its electrons kept, either over less than 0.2 eV or, if that minimum is no hop away, by a way no higher than its lowest hop. Values are for the settled form unless they say otherwise. Only forms with the H on metal were searched, and a hydroxyl beside trapped electrons may lie lower. Further electrons count as the defect's if a metal within 4.2 Å of the H has a good share of them, so their trap may be a new bond beside it. Some starts at −1 moved metals or an O by 1 to 3 Å to make room for one, and how fast such a form arises is unknown. The learned potential followed up only the first round of those starts, and only where that gave a new or lower form. A formation energy has the Fermi level at the conduction edge, counts O from ½O₂ and H from ½H₂ at rest, and has Kumagai and Oba's correction for a charge's images. A level (q/q′) is the Fermi level at which those charges tie. Levels are counted from the same method's conduction edge in the perfect cell, with its atoms at rest, so a negative one is in the gap and a positive one in the band. A site that has no such form, as one that traps nothing, has no value. Two sites of a cell that give the same values, as where they lead to one form, count once. The methods share their sites, so they can agree on a difference that is only the sites' scatter, and the margin is only about one standard error of a difference. From each method's conduction edge, 29 levels lay on average 0.57 eV higher in r²SCAN than in the RPA with G₀W₀'s edge, and 0.40 higher in HSE06 (19 and 14% of G₀W₀'s gap). DD-PBE0's and HISS's differed from the RPA's by 2 and 5% of it (root mean squares), though their gaps are 17% wider. In a larger sample r²SCAN's offset from the RPA was about 60% greater in Ga₂O₃ than in In-rich films, and HSE06's 35% (from seven and eight levels), so both probably understate a fall in levels with Ga. Shallow forms may ionise in a larger cell, and are commonest in films with little Ga. We found no measured thermodynamic level or formation energy of this defect in an amorphous film, so those and their trends with composition are unchecked. In crystalline ZnO, r²SCAN makes H on an O site a shallow donor, as is observed. Five of hydrogen's harmonic wavenumbers in crystalline ZnO and In₂O₃ were 5.3% from measured ones in r²SCAN (root mean square, with the stretches' anharmonicity taken out), which just misses our bar of 5%. This defect's two were 8% low and 5% high. HSE06's gap of amorphous InGaZnO₄ is 21% under measured ones, and DD-PBE0's and HISS's are 8 to 9% over."], "members": [{"member": "In:Ga:Zn = 2:1:0, cooled at 10 K/ps", "note": "Over 23 of 24 sites, with a standard error of about 0.12. At 1 of the film's sites the form at charge −1 lies over 1 eV above another trap that its search found, and such sites raise the mean. At 13 of those 23 sites it rests on a form that is shallow in r²SCAN, with a filled level over the conduction edge or within 0.3 eV of it, and half or more of such forms ionised in a larger cell.", "r²SCAN": 5.28, "HSE06": 4.91, "DD-PBE0": 4.59, "HISS": 4.92, "HSE06, relaxed": 4.86}, {"member": "In:Ga:Zn = 2:1:1, cooled at 10 K/ps", "note": "Over 22 of 24 sites, with a standard error of about 0.10. At 1 of the film's sites the form at charge −1 lies over 1 eV above another trap that its search found, and such sites raise the mean. At 15 of those 22 sites it rests on a form that is shallow in r²SCAN, with a filled level over the conduction edge or within 0.3 eV of it, and half or more of such forms ionised in a larger cell.", "r²SCAN": 4.95, "HSE06": 4.63, "DD-PBE0": 4.3, "HISS": 4.72, "HSE06, relaxed": 4.57}, {"member": "In:Ga:Zn = 4:2:3, cooled at 10 K/ps", "note": "Over 18 of 18 sites, with a standard error of about 0.12. At 9 of those 18 sites it rests on a form that is shallow in r²SCAN, with a filled level over the conduction edge or within 0.3 eV of it, and half or more of such forms ionised in a larger cell.", "r²SCAN": 4.8, "HSE06": 4.43, "DD-PBE0": 4.1, "HISS": 4.46, "HSE06, relaxed": 4.39}, {"member": "In:Ga:Zn = 2:1:2, cooled at 10 K/ps", "note": "Over 20 of 21 sites, with a standard error of about 0.11. At 1 of the film's sites the form at charge −1 lies over 1 eV above another trap that its search found, and such sites raise the mean. At 12 of those 20 sites it rests on a form that is shallow in r²SCAN, with a filled level over the conduction edge or within 0.3 eV of it, and half or more of such forms ionised in a larger cell.", "r²SCAN": 4.81, "HSE06": 4.48, "DD-PBE0": 4.15, "HISS": 4.52, "HSE06, relaxed": 4.43}, {"member": "In:Ga:Zn = 2:1:3, cooled at 10 K/ps", "note": "Over 17 of 21 sites, with a standard error of about 0.13. At 13 of those 17 sites it rests on a form that is shallow in r²SCAN, with a filled level over the conduction edge or within 0.3 eV of it, and half or more of such forms ionised in a larger cell.", "r²SCAN": 4.82, "HSE06": 4.45, "DD-PBE0": 4.13, "HISS": 4.46, "HSE06, relaxed": 4.4}], "agreement": {"margin": 0.19, "all methods": {"on_each_member's_sign": {"agree": 5, "disagree": 0}, "on_each_pair's_order": {"agree": 4, "disagree": 0, "too_close_to_tell": 6}}, "HSE06 against r²SCAN": {"on_each_member's_sign": {"agree": 5, "disagree": 0}, "on_each_pair's_order": {"agree": 4, "disagree": 0, "too_close_to_tell": 6}, "mean_difference": -0.352, "mean_absolute_difference_as_percent_of_the_mean_size": 7.1, "mean_absolute_difference_in_changes_between_members_as_percent_of_their_mean_size": 12.7}, "DD-PBE0 against r²SCAN": {"on_each_member's_sign": {"agree": 5, "disagree": 0}, "on_each_pair's_order": {"agree": 4, "disagree": 0, "too_close_to_tell": 6}, "mean_difference": -0.678, "mean_absolute_difference_as_percent_of_the_mean_size": 13.7, "mean_absolute_difference_in_changes_between_members_as_percent_of_their_mean_size": 11.8}, "HISS against r²SCAN": {"on_each_member's_sign": {"agree": 5, "disagree": 0}, "on_each_pair's_order": {"agree": 4, "disagree": 0, "too_close_to_tell": 6}, "mean_difference": -0.316, "mean_absolute_difference_as_percent_of_the_mean_size": 6.4, "mean_absolute_difference_in_changes_between_members_as_percent_of_their_mean_size": 30.0}, "HSE06, relaxed against r²SCAN": {"on_each_member's_sign": {"agree": 5, "disagree": 0}, "on_each_pair's_order": {"agree": 4, "disagree": 0, "too_close_to_tell": 6}, "mean_difference": -0.402, "mean_absolute_difference_as_percent_of_the_mean_size": 8.2, "mean_absolute_difference_in_changes_between_members_as_percent_of_their_mean_size": 10.9}}}, {"quantity": "the mean over sites of the trapped electrons' Kohn–Sham level, where it's the highest filled one, at charge −1, from the conduction edge, in eV", "methods_and_checks": ["Plane-wave PAW DFT, in periodic amorphous cells of about 72 metal atoms that a learned potential quenched and r²SCAN relaxed. r²SCAN found the structures, and the hybrids are single points there. DD-PBE0 has 1/ε∞ of exact exchange, and HISS is a double range-separated hybrid. \"HSE06, relaxed\" is no single point, but has each structure converged again in HSE06. At each charge DFT relaxed starting structures about the site, and for a full shell that stayed there a learned potential proposed more. The lowest form at the site was taken, which needn't be the lowest in the cell. Where hops were searched, it then settled, step by step, into any lower minimum that it reaches with its electrons kept, either over less than 0.2 eV or, if that minimum is no hop away, by a way no higher than its lowest hop. Values are for the settled form unless they say otherwise. Only forms with the H on metal were searched, and a hydroxyl beside trapped electrons may lie lower. Further electrons count as the defect's if a metal within 4.2 Å of the H has a good share of them, so their trap may be a new bond beside it. Some starts at −1 moved metals or an O by 1 to 3 Å to make room for one, and how fast such a form arises is unknown. The learned potential followed up only the first round of those starts, and only where that gave a new or lower form. A formation energy has the Fermi level at the conduction edge, counts O from ½O₂ and H from ½H₂ at rest, and has Kumagai and Oba's correction for a charge's images. A level (q/q′) is the Fermi level at which those charges tie. Levels are counted from the same method's conduction edge in the perfect cell, with its atoms at rest, so a negative one is in the gap and a positive one in the band. A site that has no such form, as one that traps nothing, has no value. Two sites of a cell that give the same values, as where they lead to one form, count once. The methods share their sites, so they can agree on a difference that is only the sites' scatter, and the margin is only about one standard error of a difference. From each method's conduction edge, 29 levels lay on average 0.57 eV higher in r²SCAN than in the RPA with G₀W₀'s edge, and 0.40 higher in HSE06 (19 and 14% of G₀W₀'s gap). DD-PBE0's and HISS's differed from the RPA's by 2 and 5% of it (root mean squares), though their gaps are 17% wider. In a larger sample r²SCAN's offset from the RPA was about 60% greater in Ga₂O₃ than in In-rich films, and HSE06's 35% (from seven and eight levels), so both probably understate a fall in levels with Ga. Shallow forms may ionise in a larger cell, and are commonest in films with little Ga. We found no measured thermodynamic level or formation energy of this defect in an amorphous film, so those and their trends with composition are unchecked. In crystalline ZnO, r²SCAN makes H on an O site a shallow donor, as is observed. Five of hydrogen's harmonic wavenumbers in crystalline ZnO and In₂O₃ were 5.3% from measured ones in r²SCAN (root mean square, with the stretches' anharmonicity taken out), which just misses our bar of 5%. This defect's two were 8% low and 5% high. HSE06's gap of amorphous InGaZnO₄ is 21% under measured ones, and DD-PBE0's and HISS's are 8 to 9% over."], "members": [{"member": "In:Ga:Zn = 2:1:0, cooled at 10 K/ps", "note": "Over 23 of 24 sites, with a standard error of about 0.07. It leaves out any site whose level is buried in the valence band in one of these methods, and so may be too shallow. At 13 of those 23 sites it rests on a form that is shallow in r²SCAN, with a filled level over the conduction edge or within 0.3 eV of it, and half or more of such forms ionised in a larger cell.", "r²SCAN": -0.31, "HSE06": -0.86, "DD-PBE0": -1.58, "HISS": -1.4, "HSE06, relaxed": -0.97}, {"member": "In:Ga:Zn = 2:1:1, cooled at 10 K/ps", "note": "Over 22 of 24 sites, with a standard error of about 0.09. It leaves out any site whose level is buried in the valence band in one of these methods, and so may be too shallow. At 15 of those 22 sites it rests on a form that is shallow in r²SCAN, with a filled level over the conduction edge or within 0.3 eV of it, and half or more of such forms ionised in a larger cell.", "r²SCAN": -0.2, "HSE06": -0.76, "DD-PBE0": -1.53, "HISS": -1.27, "HSE06, relaxed": -0.88}, {"member": "In:Ga:Zn = 4:2:3, cooled at 10 K/ps", "note": "Over 18 of 18 sites, with a standard error of about 0.08. It leaves out any site whose level is buried in the valence band in one of these methods, and so may be too shallow. At 9 of those 18 sites it rests on a form that is shallow in r²SCAN, with a filled level over the conduction edge or within 0.3 eV of it, and half or more of such forms ionised in a larger cell.", "r²SCAN": -0.26, "HSE06": -0.86, "DD-PBE0": -1.64, "HISS": -1.39, "HSE06, relaxed": -0.94}, {"member": "In:Ga:Zn = 2:1:2, cooled at 10 K/ps", "note": "Over 20 of 21 sites, with a standard error of about 0.10. It leaves out any site whose level is buried in the valence band in one of these methods, and so may be too shallow. At 12 of those 20 sites it rests on a form that is shallow in r²SCAN, with a filled level over the conduction edge or within 0.3 eV of it, and half or more of such forms ionised in a larger cell.", "r²SCAN": -0.22, "HSE06": -0.8, "DD-PBE0": -1.56, "HISS": -1.31, "HSE06, relaxed": -0.89}, {"member": "In:Ga:Zn = 2:1:3, cooled at 10 K/ps", "note": "Over 17 of 21 sites, with a standard error of about 0.08. It leaves out any site whose level is buried in the valence band in one of these methods, and so may be too shallow. At 13 of those 17 sites it rests on a form that is shallow in r²SCAN, with a filled level over the conduction edge or within 0.3 eV of it, and half or more of such forms ionised in a larger cell.", "r²SCAN": -0.09, "HSE06": -0.66, "DD-PBE0": -1.38, "HISS": -1.14, "HSE06, relaxed": -0.76}], "agreement": {"margin": 0.14, "all methods": {"on_each_member's_sign": {"agree": 4, "disagree": 0, "too_close_to_tell": 1}, "on_each_pair's_order": {"agree": 2, "disagree": 0, "too_close_to_tell": 8}}, "HSE06 against r²SCAN": {"on_each_member's_sign": {"agree": 4, "disagree": 0, "too_close_to_tell": 1}, "on_each_pair's_order": {"agree": 2, "disagree": 0, "too_close_to_tell": 8}, "mean_difference": -0.572, "mean_absolute_difference_as_percent_of_the_mean_size": 264.8, "mean_absolute_difference_in_changes_between_members_as_percent_of_their_mean_size": null}, "DD-PBE0 against r²SCAN": {"on_each_member's_sign": {"agree": 4, "disagree": 0, "too_close_to_tell": 1}, "on_each_pair's_order": {"agree": 2, "disagree": 0, "too_close_to_tell": 8}, "mean_difference": -1.32, "mean_absolute_difference_as_percent_of_the_mean_size": 612.0, "mean_absolute_difference_in_changes_between_members_as_percent_of_their_mean_size": null}, "HISS against r²SCAN": {"on_each_member's_sign": {"agree": 4, "disagree": 0, "too_close_to_tell": 1}, "on_each_pair's_order": {"agree": 2, "disagree": 0, "too_close_to_tell": 8}, "mean_difference": -1.09, "mean_absolute_difference_as_percent_of_the_mean_size": 502.8, "mean_absolute_difference_in_changes_between_members_as_percent_of_their_mean_size": null}, "HSE06, relaxed against r²SCAN": {"on_each_member's_sign": {"agree": 4, "disagree": 0, "too_close_to_tell": 1}, "on_each_pair's_order": {"agree": 2, "disagree": 0, "too_close_to_tell": 8}, "mean_difference": -0.672, "mean_absolute_difference_as_percent_of_the_mean_size": 311.1, "mean_absolute_difference_in_changes_between_members_as_percent_of_their_mean_size": null}}}, {"quantity": "the mean over sites of the energy of filling the same site's vacancy from H₂, from charge 0 to +1, for each H and with electrons at the conduction edge, in eV", "methods_and_checks": ["Plane-wave PAW DFT, in periodic amorphous cells of about 72 metal atoms that a learned potential quenched and r²SCAN relaxed. r²SCAN found the structures, and the hybrids are single points there. DD-PBE0 has 1/ε∞ of exact exchange, and HISS is a double range-separated hybrid. \"HSE06, relaxed\" is no single point, but has each structure converged again in HSE06. At each charge DFT relaxed starting structures about the site, and for a full shell that stayed there a learned potential proposed more. The lowest form at the site was taken, which needn't be the lowest in the cell. Where hops were searched, it then settled, step by step, into any lower minimum that it reaches with its electrons kept, either over less than 0.2 eV or, if that minimum is no hop away, by a way no higher than its lowest hop. Values are for the settled form unless they say otherwise. Only forms with the H on metal were searched, and a hydroxyl beside trapped electrons may lie lower. Further electrons count as the defect's if a metal within 4.2 Å of the H has a good share of them, so their trap may be a new bond beside it. Some starts at −1 moved metals or an O by 1 to 3 Å to make room for one, and how fast such a form arises is unknown. The learned potential followed up only the first round of those starts, and only where that gave a new or lower form. A formation energy has the Fermi level at the conduction edge, counts O from ½O₂ and H from ½H₂ at rest, and has Kumagai and Oba's correction for a charge's images. A level (q/q′) is the Fermi level at which those charges tie. Levels are counted from the same method's conduction edge in the perfect cell, with its atoms at rest, so a negative one is in the gap and a positive one in the band. A site that has no such form, as one that traps nothing, has no value. Two sites of a cell that give the same values, as where they lead to one form, count once. The methods share their sites, so they can agree on a difference that is only the sites' scatter, and the margin is only about one standard error of a difference. From each method's conduction edge, 29 levels lay on average 0.57 eV higher in r²SCAN than in the RPA with G₀W₀'s edge, and 0.40 higher in HSE06 (19 and 14% of G₀W₀'s gap). DD-PBE0's and HISS's differed from the RPA's by 2 and 5% of it (root mean squares), though their gaps are 17% wider. In a larger sample r²SCAN's offset from the RPA was about 60% greater in Ga₂O₃ than in In-rich films, and HSE06's 35% (from seven and eight levels), so both probably understate a fall in levels with Ga. Shallow forms may ionise in a larger cell, and are commonest in films with little Ga. We found no measured thermodynamic level or formation energy of this defect in an amorphous film, so those and their trends with composition are unchecked. In crystalline ZnO, r²SCAN makes H on an O site a shallow donor, as is observed. Five of hydrogen's harmonic wavenumbers in crystalline ZnO and In₂O₃ were 5.3% from measured ones in r²SCAN (root mean square, with the stretches' anharmonicity taken out), which just misses our bar of 5%. This defect's two were 8% low and 5% high. HSE06's gap of amorphous InGaZnO₄ is 21% under measured ones, and DD-PBE0's and HISS's are 8 to 9% over."], "members": [{"member": "In:Ga:Zn = 2:1:0, cooled at 10 K/ps", "note": "Over 17 of 24 sites, with a standard error of about 0.05.", "r²SCAN": -0.83, "HSE06": -0.65, "DD-PBE0": -0.34, "HISS": -0.51, "HSE06, relaxed": -0.6}, {"member": "In:Ga:Zn = 2:1:1, cooled at 10 K/ps", "note": "Over 23 of 24 sites, with a standard error of about 0.07.", "r²SCAN": -0.65, "HSE06": -0.45, "DD-PBE0": -0.11, "HISS": -0.27, "HSE06, relaxed": -0.41}, {"member": "In:Ga:Zn = 4:2:3, cooled at 10 K/ps", "note": "Over 16 of 18 sites, with a standard error of about 0.08.", "r²SCAN": -0.63, "HSE06": -0.42, "DD-PBE0": -0.09, "HISS": -0.31, "HSE06, relaxed": -0.37}, {"member": "In:Ga:Zn = 2:1:2, cooled at 10 K/ps", "note": "Over 18 of 21 sites, with a standard error of about 0.06.", "r²SCAN": -0.78, "HSE06": -0.56, "DD-PBE0": -0.23, "HISS": -0.4, "HSE06, relaxed": -0.52}, {"member": "In:Ga:Zn = 2:1:3, cooled at 10 K/ps", "note": "Over 18 of 21 sites, with a standard error of about 0.11.", "r²SCAN": -0.71, "HSE06": -0.49, "DD-PBE0": -0.18, "HISS": -0.33, "HSE06, relaxed": -0.45}], "agreement": {"margin": 0.15, "all methods": {"on_each_member's_sign": {"agree": 3, "disagree": 0, "too_close_to_tell": 2}, "on_each_pair's_order": {"agree": 2, "disagree": 0, "too_close_to_tell": 8}}, "HSE06 against r²SCAN": {"on_each_member's_sign": {"agree": 5, "disagree": 0}, "on_each_pair's_order": {"agree": 2, "disagree": 0, "too_close_to_tell": 8}, "mean_difference": 0.206, "mean_absolute_difference_as_percent_of_the_mean_size": 28.6, "mean_absolute_difference_in_changes_between_members_as_percent_of_their_mean_size": null}, "DD-PBE0 against r²SCAN": {"on_each_member's_sign": {"agree": 3, "disagree": 0, "too_close_to_tell": 2}, "on_each_pair's_order": {"agree": 2, "disagree": 0, "too_close_to_tell": 8}, "mean_difference": 0.53, "mean_absolute_difference_as_percent_of_the_mean_size": 73.6, "mean_absolute_difference_in_changes_between_members_as_percent_of_their_mean_size": null}, "HISS against r²SCAN": {"on_each_member's_sign": {"agree": 5, "disagree": 0}, "on_each_pair's_order": {"agree": 2, "disagree": 0, "too_close_to_tell": 8}, "mean_difference": 0.356, "mean_absolute_difference_as_percent_of_the_mean_size": 49.4, "mean_absolute_difference_in_changes_between_members_as_percent_of_their_mean_size": null}, "HSE06, relaxed against r²SCAN": {"on_each_member's_sign": {"agree": 5, "disagree": 0}, "on_each_pair's_order": {"agree": 2, "disagree": 0, "too_close_to_tell": 8}, "mean_difference": 0.25, "mean_absolute_difference_as_percent_of_the_mean_size": 34.7, "mean_absolute_difference_in_changes_between_members_as_percent_of_their_mean_size": null}}}, {"quantity": "the mean over sites of the energy of filling the same site's vacancy from H₂, from charge +2 to +1, for each H and with electrons at the conduction edge, in eV", "methods_and_checks": ["Plane-wave PAW DFT, in periodic amorphous cells of about 72 metal atoms that a learned potential quenched and r²SCAN relaxed. r²SCAN found the structures, and the hybrids are single points there. DD-PBE0 has 1/ε∞ of exact exchange, and HISS is a double range-separated hybrid. \"HSE06, relaxed\" is no single point, but has each structure converged again in HSE06. At each charge DFT relaxed starting structures about the site, and for a full shell that stayed there a learned potential proposed more. The lowest form at the site was taken, which needn't be the lowest in the cell. Where hops were searched, it then settled, step by step, into any lower minimum that it reaches with its electrons kept, either over less than 0.2 eV or, if that minimum is no hop away, by a way no higher than its lowest hop. Values are for the settled form unless they say otherwise. Only forms with the H on metal were searched, and a hydroxyl beside trapped electrons may lie lower. Further electrons count as the defect's if a metal within 4.2 Å of the H has a good share of them, so their trap may be a new bond beside it. Some starts at −1 moved metals or an O by 1 to 3 Å to make room for one, and how fast such a form arises is unknown. The learned potential followed up only the first round of those starts, and only where that gave a new or lower form. A formation energy has the Fermi level at the conduction edge, counts O from ½O₂ and H from ½H₂ at rest, and has Kumagai and Oba's correction for a charge's images. A level (q/q′) is the Fermi level at which those charges tie. Levels are counted from the same method's conduction edge in the perfect cell, with its atoms at rest, so a negative one is in the gap and a positive one in the band. A site that has no such form, as one that traps nothing, has no value. Two sites of a cell that give the same values, as where they lead to one form, count once. The methods share their sites, so they can agree on a difference that is only the sites' scatter, and the margin is only about one standard error of a difference. From each method's conduction edge, 29 levels lay on average 0.57 eV higher in r²SCAN than in the RPA with G₀W₀'s edge, and 0.40 higher in HSE06 (19 and 14% of G₀W₀'s gap). DD-PBE0's and HISS's differed from the RPA's by 2 and 5% of it (root mean squares), though their gaps are 17% wider. In a larger sample r²SCAN's offset from the RPA was about 60% greater in Ga₂O₃ than in In-rich films, and HSE06's 35% (from seven and eight levels), so both probably understate a fall in levels with Ga. Shallow forms may ionise in a larger cell, and are commonest in films with little Ga. We found no measured thermodynamic level or formation energy of this defect in an amorphous film, so those and their trends with composition are unchecked. In crystalline ZnO, r²SCAN makes H on an O site a shallow donor, as is observed. Five of hydrogen's harmonic wavenumbers in crystalline ZnO and In₂O₃ were 5.3% from measured ones in r²SCAN (root mean square, with the stretches' anharmonicity taken out), which just misses our bar of 5%. This defect's two were 8% low and 5% high. HSE06's gap of amorphous InGaZnO₄ is 21% under measured ones, and DD-PBE0's and HISS's are 8 to 9% over."], "members": [{"member": "In:Ga:Zn = 2:1:0, cooled at 10 K/ps", "note": "Over 19 of 24 sites, with a standard error of about 0.12.", "r²SCAN": 0.19, "HSE06": 0.07, "DD-PBE0": -0.28, "HISS": -0.37}, {"member": "In:Ga:Zn = 2:1:1, cooled at 10 K/ps", "note": "Over 23 of 24 sites, with a standard error of about 0.08.", "r²SCAN": -0.27, "HSE06": -0.45, "DD-PBE0": -0.84, "HISS": -0.93, "HSE06, relaxed": -0.48}, {"member": "In:Ga:Zn = 4:2:3, cooled at 10 K/ps", "note": "Over 13 of 18 sites, with a standard error of about 0.09.", "r²SCAN": -0.25, "HSE06": -0.44, "DD-PBE0": -0.83, "HISS": -0.95, "HSE06, relaxed": -0.46}, {"member": "In:Ga:Zn = 2:1:2, cooled at 10 K/ps", "note": "Over 16 of 21 sites, with a standard error of about 0.14.", "r²SCAN": -0.44, "HSE06": -0.59, "DD-PBE0": -0.96, "HISS": -1.03, "HSE06, relaxed": -0.61}, {"member": "In:Ga:Zn = 2:1:3, cooled at 10 K/ps", "note": "Over 17 of 21 sites, with a standard error of about 0.11.", "r²SCAN": -0.23, "HSE06": -0.4, "DD-PBE0": -0.75, "HISS": -0.84, "HSE06, relaxed": -0.42}], "agreement": {"margin": 0.19, "all methods": {"on_each_member's_sign": {"agree": 4, "disagree": 0, "too_close_to_tell": 1}, "on_each_pair's_order": {"agree": 4, "disagree": 0, "too_close_to_tell": 6}}, "HSE06 against r²SCAN": {"on_each_member's_sign": {"agree": 4, "disagree": 0, "too_close_to_tell": 1}, "on_each_pair's_order": {"agree": 4, "disagree": 0, "too_close_to_tell": 6}, "mean_difference": -0.162, "mean_absolute_difference_as_percent_of_the_mean_size": 58.7, "mean_absolute_difference_in_changes_between_members_as_percent_of_their_mean_size": 13.1}, "DD-PBE0 against r²SCAN": {"on_each_member's_sign": {"agree": 4, "disagree": 0, "too_close_to_tell": 1}, "on_each_pair's_order": {"agree": 5, "disagree": 0, "too_close_to_tell": 5}, "mean_difference": -0.532, "mean_absolute_difference_as_percent_of_the_mean_size": 192.8, "mean_absolute_difference_in_changes_between_members_as_percent_of_their_mean_size": 20.8}, "HISS against r²SCAN": {"on_each_member's_sign": {"agree": 4, "disagree": 0, "too_close_to_tell": 1}, "on_each_pair's_order": {"agree": 4, "disagree": 0, "too_close_to_tell": 6}, "mean_difference": -0.624, "mean_absolute_difference_as_percent_of_the_mean_size": 226.1, "mean_absolute_difference_in_changes_between_members_as_percent_of_their_mean_size": 26.9}, "HSE06, relaxed against r²SCAN": {"on_each_member's_sign": {"agree": 4, "disagree": 0}, "on_each_pair's_order": {"agree": 0, "disagree": 0, "too_close_to_tell": 6}, "mean_difference": -0.195, "mean_absolute_difference_as_percent_of_the_mean_size": 65.5, "mean_absolute_difference_in_changes_between_members_as_percent_of_their_mean_size": null}}}, {"quantity": "the mean over sites of the barrier of the lowest hop found at charge +1 (H moves among the metals), in eV", "methods_and_checks": ["Plane-wave PAW DFT, in periodic amorphous cells of about 72 metal atoms that a learned potential quenched and r²SCAN relaxed. r²SCAN found the structures, and the hybrids are single points there. DD-PBE0 has 1/ε∞ of exact exchange, and HISS is a double range-separated hybrid. \"HSE06, relaxed\" is no single point, but has each structure converged again in HSE06. At each charge DFT relaxed starting structures about the site, and for a full shell that stayed there a learned potential proposed more. The lowest form at the site was taken, which needn't be the lowest in the cell. Where hops were searched, it then settled, step by step, into any lower minimum that it reaches with its electrons kept, either over less than 0.2 eV or, if that minimum is no hop away, by a way no higher than its lowest hop. Values are for the settled form unless they say otherwise. Only forms with the H on metal were searched, and a hydroxyl beside trapped electrons may lie lower. Further electrons count as the defect's if a metal within 4.2 Å of the H has a good share of them, so their trap may be a new bond beside it. Some starts at −1 moved metals or an O by 1 to 3 Å to make room for one, and how fast such a form arises is unknown. The learned potential followed up only the first round of those starts, and only where that gave a new or lower form. A hop moves an O or H by over 1.5 Å to another site, or changes what an H is bonded to. It keeps any trapped electrons at every minimum and saddle on its way, and in r²SCAN has a barrier back of at least 0.15 eV. Its barrier is r²SCAN's highest saddle over the start, with no zero-point energy or correction for images. Where it has several, those within 0.1 eV of that one were tested too, and some lower ones, as where its prefactor is large. Its rate adds the waiting time over any of them that lengthens the wait by a quarter or more in some method. An untested one may still be the slowest. A rate is along that one way, and counts no time in any minimum but the start. A hop's end may fall further. A single hop may be undone, so these aren't the activation energies of diffusion. A hop is a site's lowest of its sort in r²SCAN, even where the defect would sooner ionise. A site has no value where none of that sort was converged, and may have none where its search suggests a lower one, so those that have one needn't be typical. Nor has it one in a method in which the hop is shallow, with a filled level at its start or a counted saddle over the conduction edge or within 0.3 eV of it. Two sites of a cell that give the same values, as where they lead to one form, count once. The methods share their sites, so they can agree on a difference that is only the sites' scatter, and the margin is only about one standard error of a difference. Against the RPA at the same structures, 36 barriers of defects with H were on average 12% lower in r²SCAN, and 7 to 8% in HSE06 and DD-PBE0, while HISS's scattered by 12%. For 24 of bare vacancies, the root mean square difference was 5% in HSE06 and DD-PBE0, 10% in r²SCAN and 14% in HISS. Converged again in cells eight times as large, in r²SCAN at the lower cutoff, 61 barriers moved by 0.10 eV (root mean square; 12% of their mean), and most where the defect rearranges the film widely. Nine more had saddles whose filled level lay over r²SCAN's conduction edge or within 0.3 eV of it, and at least four of those ionised. Even with their electrons kept at the defect, the nine fell by 25% on average (17% in HSE06 at those structures), and two by over 75%. We found no measured barrier or rate that is known to be this defect's, so these values are unchecked. Models of films' anneals and transistors' drift that were built on like calculations have missed their tests against measurements."], "members": [{"member": "In:Ga:Zn = 2:1:0, cooled at 10 K/ps", "note": "Over 18 of 24 sites, with a standard error of about 0.15. In r²SCAN the defect would probably ionise first at 7 of them.", "r²SCAN": 1.72, "HSE06": 1.72, "DD-PBE0": 1.73, "HISS": 1.8, "HSE06, relaxed": 1.72}, {"member": "In:Ga:Zn = 2:1:1, cooled at 10 K/ps", "note": "Over 14 of 24 sites, with a standard error of about 0.16.", "r²SCAN": 1.66, "HSE06": 1.69, "DD-PBE0": 1.7, "HISS": 1.8, "HSE06, relaxed": 1.68}, {"member": "In:Ga:Zn = 4:2:3, cooled at 10 K/ps", "note": "Over 10 of 18 sites, with a standard error of about 0.16. In r²SCAN the defect would probably ionise first at 1 of them.", "r²SCAN": 1.67, "HSE06": 1.7, "DD-PBE0": 1.71, "HISS": 1.81, "HSE06, relaxed": 1.7}, {"member": "In:Ga:Zn = 2:1:2, cooled at 10 K/ps", "note": "Over 13 of 21 sites, with a standard error of about 0.24.", "r²SCAN": 1.72, "HSE06": 1.75, "DD-PBE0": 1.76, "HISS": 1.88, "HSE06, relaxed": 1.74}, {"member": "In:Ga:Zn = 2:1:3, cooled at 10 K/ps", "note": "Over 18 of 21 sites, with a standard error of about 0.19. In r²SCAN the defect would probably ionise first at 5 of them.", "r²SCAN": 1.69, "HSE06": 1.75, "DD-PBE0": 1.76, "HISS": 1.89, "HSE06, relaxed": 1.75}], "agreement": {"margin": 0.35, "all methods": {"on_each_member's_sign": {"agree": 5, "disagree": 0}, "on_each_pair's_order": {"agree": 0, "disagree": 0, "too_close_to_tell": 10}}, "HSE06 against r²SCAN": {"on_each_member's_sign": {"agree": 5, "disagree": 0}, "on_each_pair's_order": {"agree": 0, "disagree": 0, "too_close_to_tell": 10}, "mean_difference": 0.03, "mean_absolute_difference_as_percent_of_the_mean_size": 1.8, "mean_absolute_difference_in_changes_between_members_as_percent_of_their_mean_size": null}, "DD-PBE0 against r²SCAN": {"on_each_member's_sign": {"agree": 5, "disagree": 0}, "on_each_pair's_order": {"agree": 0, "disagree": 0, "too_close_to_tell": 10}, "mean_difference": 0.04, "mean_absolute_difference_as_percent_of_the_mean_size": 2.4, "mean_absolute_difference_in_changes_between_members_as_percent_of_their_mean_size": null}, "HISS against r²SCAN": {"on_each_member's_sign": {"agree": 5, "disagree": 0}, "on_each_pair's_order": {"agree": 0, "disagree": 0, "too_close_to_tell": 10}, "mean_difference": 0.144, "mean_absolute_difference_as_percent_of_the_mean_size": 8.5, "mean_absolute_difference_in_changes_between_members_as_percent_of_their_mean_size": null}, "HSE06, relaxed against r²SCAN": {"on_each_member's_sign": {"agree": 5, "disagree": 0}, "on_each_pair's_order": {"agree": 0, "disagree": 0, "too_close_to_tell": 10}, "mean_difference": 0.026, "mean_absolute_difference_as_percent_of_the_mean_size": 1.5, "mean_absolute_difference_in_changes_between_members_as_percent_of_their_mean_size": null}}}, {"quantity": "the mean over sites of log10 of the rate per second of the lowest hop found at charge +1 (H moves among the metals), at 400 °C", "methods_and_checks": ["Plane-wave PAW DFT, in periodic amorphous cells of about 72 metal atoms that a learned potential quenched and r²SCAN relaxed. r²SCAN found the structures, and the hybrids are single points there. DD-PBE0 has 1/ε∞ of exact exchange, and HISS is a double range-separated hybrid. \"HSE06, relaxed\" is no single point, but has each structure converged again in HSE06. At each charge DFT relaxed starting structures about the site, and for a full shell that stayed there a learned potential proposed more. The lowest form at the site was taken, which needn't be the lowest in the cell. Where hops were searched, it then settled, step by step, into any lower minimum that it reaches with its electrons kept, either over less than 0.2 eV or, if that minimum is no hop away, by a way no higher than its lowest hop. Values are for the settled form unless they say otherwise. Only forms with the H on metal were searched, and a hydroxyl beside trapped electrons may lie lower. Further electrons count as the defect's if a metal within 4.2 Å of the H has a good share of them, so their trap may be a new bond beside it. Some starts at −1 moved metals or an O by 1 to 3 Å to make room for one, and how fast such a form arises is unknown. The learned potential followed up only the first round of those starts, and only where that gave a new or lower form. A hop moves an O or H by over 1.5 Å to another site, or changes what an H is bonded to. It keeps any trapped electrons at every minimum and saddle on its way, and in r²SCAN has a barrier back of at least 0.15 eV. Its barrier is r²SCAN's highest saddle over the start, with no zero-point energy or correction for images. Where it has several, those within 0.1 eV of that one were tested too, and some lower ones, as where its prefactor is large. Its rate adds the waiting time over any of them that lengthens the wait by a quarter or more in some method. An untested one may still be the slowest. A rate is along that one way, and counts no time in any minimum but the start. A hop's end may fall further. A single hop may be undone, so these aren't the activation energies of diffusion. A hop is a site's lowest of its sort in r²SCAN, even where the defect would sooner ionise. A site has no value where none of that sort was converged, and may have none where its search suggests a lower one, so those that have one needn't be typical. Nor has it one in a method in which the hop is shallow, with a filled level at its start or a counted saddle over the conduction edge or within 0.3 eV of it. Rates are from harmonic transition-state theory with quantum modes and no thermal expansion, times Skodje and Truhlar's tunnelling factor for a parabolic barrier. A prefactor is one saddle's rate divided by exp(−barrier/kT), so it includes the zero-point energy, which the barrier leaves out. Every method's rate has r²SCAN's prefactor, in which any other mode within 15 cm⁻¹ of zero counts as 15. Two sites of a cell that give the same values, as where they lead to one form, count once. The methods share their sites, so they can agree on a difference that is only the sites' scatter, and the margin is only about one standard error of a difference. Against the RPA at the same structures, 36 barriers of defects with H were on average 12% lower in r²SCAN, and 7 to 8% in HSE06 and DD-PBE0, while HISS's scattered by 12%. For 24 of bare vacancies, the root mean square difference was 5% in HSE06 and DD-PBE0, 10% in r²SCAN and 14% in HISS. Converged again in cells eight times as large, in r²SCAN at the lower cutoff, 61 barriers moved by 0.10 eV (root mean square; 12% of their mean), and most where the defect rearranges the film widely. Nine more had saddles whose filled level lay over r²SCAN's conduction edge or within 0.3 eV of it, and at least four of those ionised. Even with their electrons kept at the defect, the nine fell by 25% on average (17% in HSE06 at those structures), and two by over 75%. We found no measured barrier or rate that is known to be this defect's, so these values are unchecked. Models of films' anneals and transistors' drift that were built on like calculations have missed their tests against measurements."], "members": [{"member": "In:Ga:Zn = 2:1:0, cooled at 10 K/ps", "note": "Over 18 of 24 sites, with a standard error of about 1.13. In r²SCAN the defect would probably ionise first at 7 of them.", "r²SCAN": 0.3, "HSE06": 0.3, "DD-PBE0": 0.2, "HISS": -0.3, "HSE06, relaxed": 0.3}, {"member": "In:Ga:Zn = 2:1:1, cooled at 10 K/ps", "note": "Over 14 of 24 sites, with a standard error of about 1.09.", "r²SCAN": 0.9, "HSE06": 0.6, "DD-PBE0": 0.6, "HISS": -0.2, "HSE06, relaxed": 0.7}, {"member": "In:Ga:Zn = 4:2:3, cooled at 10 K/ps", "note": "Over 10 of 18 sites, with a standard error of about 1.24. In r²SCAN the defect would probably ionise first at 1 of them.", "r²SCAN": 0.8, "HSE06": 0.6, "DD-PBE0": 0.5, "HISS": -0.3, "HSE06, relaxed": 0.6}, {"member": "In:Ga:Zn = 2:1:2, cooled at 10 K/ps", "note": "Over 13 of 21 sites, with a standard error of about 1.61.", "r²SCAN": 0.4, "HSE06": 0.2, "DD-PBE0": 0.1, "HISS": -0.8, "HSE06, relaxed": 0.2}, {"member": "In:Ga:Zn = 2:1:3, cooled at 10 K/ps", "note": "Over 18 of 21 sites, with a standard error of about 1.38. In r²SCAN the defect would probably ionise first at 5 of them.", "r²SCAN": 0.6, "HSE06": 0.1, "DD-PBE0": 0.1, "HISS": -0.9, "HSE06, relaxed": 0.2}], "agreement": {"margin": 2.28, "all methods": {"on_each_member's_sign": {"agree": 0, "disagree": 0, "too_close_to_tell": 5}, "on_each_pair's_order": {"agree": 0, "disagree": 0, "too_close_to_tell": 10}}, "HSE06 against r²SCAN": {"on_each_member's_sign": {"agree": 0, "disagree": 0, "too_close_to_tell": 5}, "on_each_pair's_order": {"agree": 0, "disagree": 0, "too_close_to_tell": 10}, "mean_difference": -0.24, "mean_absolute_difference_as_percent_of_the_mean_size": null, "mean_absolute_difference_in_changes_between_members_as_percent_of_their_mean_size": null}, "DD-PBE0 against r²SCAN": {"on_each_member's_sign": {"agree": 0, "disagree": 0, "too_close_to_tell": 5}, "on_each_pair's_order": {"agree": 0, "disagree": 0, "too_close_to_tell": 10}, "mean_difference": -0.3, "mean_absolute_difference_as_percent_of_the_mean_size": null, "mean_absolute_difference_in_changes_between_members_as_percent_of_their_mean_size": null}, "HISS against r²SCAN": {"on_each_member's_sign": {"agree": 0, "disagree": 0, "too_close_to_tell": 5}, "on_each_pair's_order": {"agree": 0, "disagree": 0, "too_close_to_tell": 10}, "mean_difference": -1.1, "mean_absolute_difference_as_percent_of_the_mean_size": null, "mean_absolute_difference_in_changes_between_members_as_percent_of_their_mean_size": null}, "HSE06, relaxed against r²SCAN": {"on_each_member's_sign": {"agree": 0, "disagree": 0, "too_close_to_tell": 5}, "on_each_pair's_order": {"agree": 0, "disagree": 0, "too_close_to_tell": 10}, "mean_difference": -0.2, "mean_absolute_difference_as_percent_of_the_mean_size": null, "mean_absolute_difference_in_changes_between_members_as_percent_of_their_mean_size": null}}}, {"quantity": "the mean over sites of the barrier of the lowest hop found at charge +1 (from H on metal to a hydroxyl), in eV", "methods_and_checks": ["Plane-wave PAW DFT, in periodic amorphous cells of about 72 metal atoms that a learned potential quenched and r²SCAN relaxed. r²SCAN found the structures, and the hybrids are single points there. DD-PBE0 has 1/ε∞ of exact exchange, and HISS is a double range-separated hybrid. \"HSE06, relaxed\" is no single point, but has each structure converged again in HSE06. At each charge DFT relaxed starting structures about the site, and for a full shell that stayed there a learned potential proposed more. The lowest form at the site was taken, which needn't be the lowest in the cell. Where hops were searched, it then settled, step by step, into any lower minimum that it reaches with its electrons kept, either over less than 0.2 eV or, if that minimum is no hop away, by a way no higher than its lowest hop. Values are for the settled form unless they say otherwise. Only forms with the H on metal were searched, and a hydroxyl beside trapped electrons may lie lower. Further electrons count as the defect's if a metal within 4.2 Å of the H has a good share of them, so their trap may be a new bond beside it. Some starts at −1 moved metals or an O by 1 to 3 Å to make room for one, and how fast such a form arises is unknown. The learned potential followed up only the first round of those starts, and only where that gave a new or lower form. A hop moves an O or H by over 1.5 Å to another site, or changes what an H is bonded to. It keeps any trapped electrons at every minimum and saddle on its way, and in r²SCAN has a barrier back of at least 0.15 eV. Its barrier is r²SCAN's highest saddle over the start, with no zero-point energy or correction for images. Where it has several, those within 0.1 eV of that one were tested too, and some lower ones, as where its prefactor is large. Its rate adds the waiting time over any of them that lengthens the wait by a quarter or more in some method. An untested one may still be the slowest. A rate is along that one way, and counts no time in any minimum but the start. A hop's end may fall further. A single hop may be undone, so these aren't the activation energies of diffusion. A hop is a site's lowest of its sort in r²SCAN, even where the defect would sooner ionise. A site has no value where none of that sort was converged, and may have none where its search suggests a lower one, so those that have one needn't be typical. Nor has it one in a method in which the hop is shallow, with a filled level at its start or a counted saddle over the conduction edge or within 0.3 eV of it. Two sites of a cell that give the same values, as where they lead to one form, count once. The methods share their sites, so they can agree on a difference that is only the sites' scatter, and the margin is only about one standard error of a difference. Against the RPA at the same structures, 36 barriers of defects with H were on average 12% lower in r²SCAN, and 7 to 8% in HSE06 and DD-PBE0, while HISS's scattered by 12%. For 24 of bare vacancies, the root mean square difference was 5% in HSE06 and DD-PBE0, 10% in r²SCAN and 14% in HISS. Converged again in cells eight times as large, in r²SCAN at the lower cutoff, 61 barriers moved by 0.10 eV (root mean square; 12% of their mean), and most where the defect rearranges the film widely. Nine more had saddles whose filled level lay over r²SCAN's conduction edge or within 0.3 eV of it, and at least four of those ionised. Even with their electrons kept at the defect, the nine fell by 25% on average (17% in HSE06 at those structures), and two by over 75%. We found no measured barrier or rate that is known to be this defect's, so these values are unchecked. Models of films' anneals and transistors' drift that were built on like calculations have missed their tests against measurements."], "members": [{"member": "In:Ga:Zn = 2:1:0, cooled at 10 K/ps", "note": "Over 21 of 24 sites, with a standard error of about 0.09. In r²SCAN the defect would probably ionise first at 7 of them.", "r²SCAN": 1.18, "HSE06": 1.23, "DD-PBE0": 1.25, "HISS": 1.44, "HSE06, relaxed": 1.22}, {"member": "In:Ga:Zn = 2:1:1, cooled at 10 K/ps", "note": "Over 23 of 24 sites, with a standard error of about 0.06.", "r²SCAN": 1.17, "HSE06": 1.23, "DD-PBE0": 1.27, "HISS": 1.46, "HSE06, relaxed": 1.23}, {"member": "In:Ga:Zn = 4:2:3, cooled at 10 K/ps", "note": "Over 17 of 18 sites, with a standard error of about 0.05. In r²SCAN the defect would probably ionise first at 1 of them.", "r²SCAN": 1.13, "HSE06": 1.21, "DD-PBE0": 1.24, "HISS": 1.47, "HSE06, relaxed": 1.21}, {"member": "In:Ga:Zn = 2:1:2, cooled at 10 K/ps", "note": "Over 19 of 21 sites, with a standard error of about 0.06. In r²SCAN the defect would probably ionise first at 1 of them.", "r²SCAN": 1.21, "HSE06": 1.26, "DD-PBE0": 1.29, "HISS": 1.49, "HSE06, relaxed": 1.26}, {"member": "In:Ga:Zn = 2:1:3, cooled at 10 K/ps", "note": "Over 20 of 21 sites, with a standard error of about 0.07. In r²SCAN the defect would probably ionise first at 5 of them.", "r²SCAN": 1.22, "HSE06": 1.29, "DD-PBE0": 1.31, "HISS": 1.51, "HSE06, relaxed": 1.29}], "agreement": {"margin": 0.13, "all methods": {"on_each_member's_sign": {"agree": 5, "disagree": 0}, "on_each_pair's_order": {"agree": 0, "disagree": 0, "too_close_to_tell": 10}}, "HSE06 against r²SCAN": {"on_each_member's_sign": {"agree": 5, "disagree": 0}, "on_each_pair's_order": {"agree": 0, "disagree": 0, "too_close_to_tell": 10}, "mean_difference": 0.062, "mean_absolute_difference_as_percent_of_the_mean_size": 5.2, "mean_absolute_difference_in_changes_between_members_as_percent_of_their_mean_size": null}, "DD-PBE0 against r²SCAN": {"on_each_member's_sign": {"agree": 5, "disagree": 0}, "on_each_pair's_order": {"agree": 0, "disagree": 0, "too_close_to_tell": 10}, "mean_difference": 0.09, "mean_absolute_difference_as_percent_of_the_mean_size": 7.6, "mean_absolute_difference_in_changes_between_members_as_percent_of_their_mean_size": null}, "HISS against r²SCAN": {"on_each_member's_sign": {"agree": 5, "disagree": 0}, "on_each_pair's_order": {"agree": 0, "disagree": 0, "too_close_to_tell": 10}, "mean_difference": 0.292, "mean_absolute_difference_as_percent_of_the_mean_size": 24.7, "mean_absolute_difference_in_changes_between_members_as_percent_of_their_mean_size": null}, "HSE06, relaxed against r²SCAN": {"on_each_member's_sign": {"agree": 5, "disagree": 0}, "on_each_pair's_order": {"agree": 0, "disagree": 0, "too_close_to_tell": 10}, "mean_difference": 0.06, "mean_absolute_difference_as_percent_of_the_mean_size": 5.1, "mean_absolute_difference_in_changes_between_members_as_percent_of_their_mean_size": null}}}, {"quantity": "the mean over sites of log10 of the rate per second of the lowest hop found at charge +1 (from H on metal to a hydroxyl), at 400 °C", "methods_and_checks": ["Plane-wave PAW DFT, in periodic amorphous cells of about 72 metal atoms that a learned potential quenched and r²SCAN relaxed. r²SCAN found the structures, and the hybrids are single points there. DD-PBE0 has 1/ε∞ of exact exchange, and HISS is a double range-separated hybrid. \"HSE06, relaxed\" is no single point, but has each structure converged again in HSE06. At each charge DFT relaxed starting structures about the site, and for a full shell that stayed there a learned potential proposed more. The lowest form at the site was taken, which needn't be the lowest in the cell. Where hops were searched, it then settled, step by step, into any lower minimum that it reaches with its electrons kept, either over less than 0.2 eV or, if that minimum is no hop away, by a way no higher than its lowest hop. Values are for the settled form unless they say otherwise. Only forms with the H on metal were searched, and a hydroxyl beside trapped electrons may lie lower. Further electrons count as the defect's if a metal within 4.2 Å of the H has a good share of them, so their trap may be a new bond beside it. Some starts at −1 moved metals or an O by 1 to 3 Å to make room for one, and how fast such a form arises is unknown. The learned potential followed up only the first round of those starts, and only where that gave a new or lower form. A hop moves an O or H by over 1.5 Å to another site, or changes what an H is bonded to. It keeps any trapped electrons at every minimum and saddle on its way, and in r²SCAN has a barrier back of at least 0.15 eV. Its barrier is r²SCAN's highest saddle over the start, with no zero-point energy or correction for images. Where it has several, those within 0.1 eV of that one were tested too, and some lower ones, as where its prefactor is large. Its rate adds the waiting time over any of them that lengthens the wait by a quarter or more in some method. An untested one may still be the slowest. A rate is along that one way, and counts no time in any minimum but the start. A hop's end may fall further. A single hop may be undone, so these aren't the activation energies of diffusion. A hop is a site's lowest of its sort in r²SCAN, even where the defect would sooner ionise. A site has no value where none of that sort was converged, and may have none where its search suggests a lower one, so those that have one needn't be typical. Nor has it one in a method in which the hop is shallow, with a filled level at its start or a counted saddle over the conduction edge or within 0.3 eV of it. Rates are from harmonic transition-state theory with quantum modes and no thermal expansion, times Skodje and Truhlar's tunnelling factor for a parabolic barrier. A prefactor is one saddle's rate divided by exp(−barrier/kT), so it includes the zero-point energy, which the barrier leaves out. Every method's rate has r²SCAN's prefactor, in which any other mode within 15 cm⁻¹ of zero counts as 15. Two sites of a cell that give the same values, as where they lead to one form, count once. The methods share their sites, so they can agree on a difference that is only the sites' scatter, and the margin is only about one standard error of a difference. Against the RPA at the same structures, 36 barriers of defects with H were on average 12% lower in r²SCAN, and 7 to 8% in HSE06 and DD-PBE0, while HISS's scattered by 12%. For 24 of bare vacancies, the root mean square difference was 5% in HSE06 and DD-PBE0, 10% in r²SCAN and 14% in HISS. Converged again in cells eight times as large, in r²SCAN at the lower cutoff, 61 barriers moved by 0.10 eV (root mean square; 12% of their mean), and most where the defect rearranges the film widely. Nine more had saddles whose filled level lay over r²SCAN's conduction edge or within 0.3 eV of it, and at least four of those ionised. Even with their electrons kept at the defect, the nine fell by 25% on average (17% in HSE06 at those structures), and two by over 75%. We found no measured barrier or rate that is known to be this defect's, so these values are unchecked. Models of films' anneals and transistors' drift that were built on like calculations have missed their tests against measurements."], "members": [{"member": "In:Ga:Zn = 2:1:0, cooled at 10 K/ps", "note": "Over 21 of 24 sites, with a standard error of about 0.62. In r²SCAN the defect would probably ionise first at 7 of them.", "r²SCAN": 5.1, "HSE06": 4.8, "DD-PBE0": 4.6, "HISS": 3.2, "HSE06, relaxed": 4.8}, {"member": "In:Ga:Zn = 2:1:1, cooled at 10 K/ps", "note": "Over 23 of 24 sites, with a standard error of about 0.42.", "r²SCAN": 5.0, "HSE06": 4.5, "DD-PBE0": 4.3, "HISS": 2.8, "HSE06, relaxed": 4.5}, {"member": "In:Ga:Zn = 4:2:3, cooled at 10 K/ps", "note": "Over 17 of 18 sites, with a standard error of about 0.41. In r²SCAN the defect would probably ionise first at 1 of them.", "r²SCAN": 5.7, "HSE06": 5.1, "DD-PBE0": 4.8, "HISS": 3.2, "HSE06, relaxed": 5.1}, {"member": "In:Ga:Zn = 2:1:2, cooled at 10 K/ps", "note": "Over 18 of 21 sites, with a standard error of about 0.41. In r²SCAN the defect would probably ionise first at 1 of them.", "r²SCAN": 4.7, "HSE06": 4.3, "DD-PBE0": 4.1, "HISS": 2.7, "HSE06, relaxed": 4.4}, {"member": "In:Ga:Zn = 2:1:3, cooled at 10 K/ps", "note": "Over 19 of 21 sites, with a standard error of about 0.56. In r²SCAN the defect would probably ionise first at 5 of them.", "r²SCAN": 4.5, "HSE06": 3.9, "DD-PBE0": 3.7, "HISS": 2.2, "HSE06, relaxed": 3.9}], "agreement": {"margin": 0.88, "all methods": {"on_each_member's_sign": {"agree": 5, "disagree": 0}, "on_each_pair's_order": {"agree": 1, "disagree": 0, "too_close_to_tell": 9}}, "HSE06 against r²SCAN": {"on_each_member's_sign": {"agree": 5, "disagree": 0}, "on_each_pair's_order": {"agree": 1, "disagree": 0, "too_close_to_tell": 9}, "mean_difference": -0.48, "mean_absolute_difference_as_percent_of_the_mean_size": 9.6, "mean_absolute_difference_in_changes_between_members_as_percent_of_their_mean_size": null}, "DD-PBE0 against r²SCAN": {"on_each_member's_sign": {"agree": 5, "disagree": 0}, "on_each_pair's_order": {"agree": 1, "disagree": 0, "too_close_to_tell": 9}, "mean_difference": -0.7, "mean_absolute_difference_as_percent_of_the_mean_size": 14.0, "mean_absolute_difference_in_changes_between_members_as_percent_of_their_mean_size": null}, "HISS against r²SCAN": {"on_each_member's_sign": {"agree": 5, "disagree": 0}, "on_each_pair's_order": {"agree": 1, "disagree": 0, "too_close_to_tell": 9}, "mean_difference": -2.18, "mean_absolute_difference_as_percent_of_the_mean_size": 43.6, "mean_absolute_difference_in_changes_between_members_as_percent_of_their_mean_size": null}, "HSE06, relaxed against r²SCAN": {"on_each_member's_sign": {"agree": 5, "disagree": 0}, "on_each_pair's_order": {"agree": 1, "disagree": 0, "too_close_to_tell": 9}, "mean_difference": -0.46, "mean_absolute_difference_as_percent_of_the_mean_size": 9.2, "mean_absolute_difference_in_changes_between_members_as_percent_of_their_mean_size": null}}}]}